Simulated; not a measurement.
{"formula": "Sc4CoCu2Zn", "space_group": "R-3m", "property": "relaxed structure and formation energy", "method": {"name": "r²SCAN", "program": "dft", "known_error": "On magnetic metals in our tests, it missed measured formation enthalpies by 0.08 eV per atom and volumes by 2% on average. Its competing phases and elements may have used any of our builds. Put on one zero, their energies agreed within 0.13 meV per atom in nine of ten, but about one magnetic run in fifty ended in another state."}, "notes": ["A learned potential took the relaxation's first steps, and DFT finished it. No distortion of lower symmetry was looked for, except any that an order of spins or orbitals brings, so the crystal may be unstable against one.", "The hull is built from a list of measured and predicted phases of these elements, in the same method. Most of those were relaxed by a learned potential and then loosely by DFT, which in a few left the potential's cell as it was.", "In our tests the cohesive energies of 22 transition metals missed by 0.4 eV per atom on average, and a compound carries its elements' errors in proportion.", "The states at the Fermi level are averaged over about 0.1 eV.", "A label such as Sc1 counts that element's sites, in the structure's order.", "Our list of phases has no other structure of this formula, so none was compared.", "r²SCAN puts the magnetic metals Cr, Fe and Co too low in energy beside many of their compounds, so one that has been made can seem unstable, most of all where that element is among its competing phases. In our tests, the formation energies of CoSb, Co₂P, Zr₂Co, HfCo₂, FeGe, FeSi and Cr₃Si lay about 0.1 to 0.2 eV per atom above measured ones, but those of Pt's alloys with Cr or Fe (CrPt₃, FePt, FePt₃ and Fe₃Pt) lay about as far below.", "r²SCAN can give a metal moments that are too large, or that the real one lacks, and can choose the wrong order."], "structure": {"cell": {"a": 4.578, "c": 22.496}, "sites": [["Sc", "6c", 0, 0, 0.1204], ["Sc", "6c", 0, 0, 0.3711], ["Co", "3a", 0, 0, 0], ["Cu", "6c", 0, 0, 0.2492], ["Zn", "3b", 0, 0, 0.5]], "relaxed_in": "r²SCAN", "before_relaxation": {"source": "a calculated one from the Alexandria database", "space_group": "R-3m", "cell": {"a": 4.591, "c": 22.52}, "sites": [["Sc", "6c", 0, 0, 0.1188], ["Sc", "6c", 0, 0, 0.37], ["Co", "3a", 0, 0, 0], ["Cu", "6c", 0, 0, 0.2463], ["Zn", "3b", 0, 0, 0.5]]}}, "values": {"formation_energy_eV_per_atom": -0.297, "energy_above_hull_meV_per_atom": 26, "cohesive_energy_eV_per_atom": 4.06, "band_gap_eV": 0.0, "states_at_fermi_level_per_eV_per_atom": 0.63, "unenhanced_sommerfeld_coefficient_mJ_per_K2_per_mol_of_atoms": 1.49, "density_g_per_cm3": 5.26, "volume_Å3_per_atom": 17.01, "magnetic_order": "ferromagnetic", "kind_of_order_is_decided_in_this_method": true, "net_moment_μB_per_formula_unit": 0.4, "dimensions_of_bonding": 3, "is_polar": false, "nearest_neighbours_Å": {"Sc–Co": 2.71, "Sc–Cu": 2.74, "Sc–Zn": 2.84}, "neighbours": {"Sc1": "1 Co at 2.71 Å, 4 Cu (3 at 2.77 and 1 at 2.90 Å), 3 Zn at 2.84 Å and 6 Sc (3 at 3.23 and 3 at 3.36 Å)", "Sc2": "4 Cu (1 at 2.74 and 3 at 2.84 Å), 3 Co at 2.78 Å, 1 Zn at 2.90 Å and 6 Sc (3 at 3.14 and 3 at 3.23 Å)", "Co": "8 Sc (2 at 2.71 and 6 at 2.78 Å) and 6 Cu at 3.25 Å", "Cu": "8 Sc at 2.74 to 2.90 Å, 3 Zn at 3.23 Å and 3 Co at 3.25 Å", "Zn": "8 Sc (6 at 2.84 and 2 at 2.90 Å) and 6 Cu at 3.23 Å"}, "lowest_mixture_of_other_formulas": [{"formula": "ScCu", "space_group": "Pm-3m", "share_of_atoms": 0.5, "formation_energy_eV_per_atom": -0.27, "structure_is_from": "the Materials Project"}, {"formula": "Sc2CoZn", "space_group": "P4/mmm", "share_of_atoms": 0.5, "formation_energy_eV_per_atom": -0.376, "structure_is_from": "Alexandria"}], "energy_above_that_mixture_meV_per_atom": 26}, "notes_on_the_results": {"notes": ["The formation energy is relative to hcp Sc (ferromagnetic in r²SCAN, unlike the real metal; the moments lower that metal by about 40 meV per Sc atom), ferromagnetic fcc Co (lower in r²SCAN than its usual form), fcc Cu and hcp Zn."]}, "run_times": {"relaxation_and_ground_state": ["The learned potential PET-OMat, first guess at the structure, which DFT may not use (8 atoms): 9 s on 4 vCPUs (AMD EPYC).", "r²SCAN single point, 3 runs (8 atoms): from 8 s (392 k-points, light settings) to 17 s (392 k-points, spin-polarised, light settings) on 4 vCPUs (AMD EPYC), summing to 35 s.", "r²SCAN single point, 9 runs (spin-polarised): from 7 s (16 atoms, 196 k-points, light settings) to 2.4 min (32 atoms, 400 k-points, light settings) on 16 vCPUs (AMD EPYC), summing to 7.6 min.", "r²SCAN relaxation, 2 runs (spin-polarised): 12 s (8 atoms, 256 k-points, 5 steps) and 3.8 min (32 atoms, 400 k-points, 4 steps) on 16 vCPUs (AMD EPYC).", "r²SCAN single point with band energies (8 atoms, 1,600 k-points, bands at 154 k-points, spin-polarised): 31 s on 16 vCPUs (AMD EPYC).", "Together these used 3.3 vCPU-hours."]}}